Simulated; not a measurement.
{"property": "how strain changes a point defect's energies", "host": "fluorite-type CoSi2", "formula": "CoSi2", "defect": "Cu on a site of Co", "symbol": "Cu_Co", "method": "Plane-wave PAW DFT, in a supercell of 96 sites with 6×6×6 k-points, Methfessel–Paxton smearing of 0.2 eV and the defect's own symmetry, at 0 K and without vibrations, dispersion or spin–orbit coupling. It started on that site and was rattled and relaxed, and no other site was searched. PBEsol relaxed the atoms to 0.005 eV/Å without strain, and to 0.01 at each strain of the series. r²SCAN and RPBE each moved the atoms again, without strain. Each method has its own lattice and elastic constants, and its cutoff's middle is 390 eV in PBEsol, 570 eV in r²SCAN and 390 eV in RPBE. Each relaxed cell was searched for lower electronic states of that symmetry. A strained one starts from the unstrained structure and magnetic order, so another form may come lower under strain. Dipoles come from the stress less the perfect supercell's, averaged over the defect's own symmetry.", "known_error": "On about 4×4×4 k-points the main method (PBEsol, or RPBE in Fe, Co and Ni) missed 63 measured volumes of solutes and vacancies in elemental metals by just over 25% of their mean size on average, with every clear sign right, which narrowly fails a mark that was set beforehand. It was worst in iron and for both vacancies that were checked, whose contractions came out about twice the measured ones. No compound was checked. The series' departures from straight lines depend on the k-mesh, and are unsure.", "definitions": "Strain and stress are positive in tension. The conventional cell's a lies along x and its b in the plane of x and y, and tensors are listed as xx, yy, zz, yz, xz and xy. The elastic dipole is minus the formation energy's slope in the strain, with the atoms' chemical potentials fixed. The relaxation volume is that energy's slope in the pressure, where 1 Å³ is 6.24 meV/GPa. It's the crystal's change of volume at a fixed number of sites. An atom's listed neighbours are only its nearest, and may leave out bonds that are over about a tenth longer. Under biaxial strain the crystal is a film on the named plane with a free face, and under uniaxial stress a bar along the named direction with free sides, both by linear elasticity.", "notes": [], "host_crystal": {"space_group": "Fm-3m", "a_b_c_Å": {"PBEsol": [5.312, 5.312, 5.312], "r²SCAN": [5.315, 5.315, 5.315], "RPBE": [5.391, 5.391, 5.391]}, "volume_per_atom_Å3": {"PBEsol": 12.49, "r²SCAN": 12.51, "RPBE": 13.05}, "bulk_modulus_GPa": {"PBEsol": 194, "r²SCAN": 197, "RPBE": 171}, "elastic_constants_in_PBEsol_GPa": {"C11": 263, "C12": 160, "C44": 96}}, "structure_in_PBEsol": {"point_group_within_0.04_Å": "m-3m", "in_words": "One Cu has 8 Si at 2.37 Å, and lies on a site of Co, which in the perfect crystal has 8 neighbours at a mean 2.30 Å.", "nearest_atoms_Å": ["Cu 0.00 0.00 0.00", "Si 1.37 1.37 1.37", "Si -1.37 -1.37 -1.37", "Si 1.37 1.37 -1.37", "Si 1.37 -1.37 1.37", "Si -1.37 1.37 -1.37", "Si 1.37 -1.37 -1.37", "Si -1.37 -1.37 1.37", "Si -1.37 1.37 1.37"]}, "Bader_charges_and_volumes_in_PBEsol": "Cu -0.89 e and 13.7 Å³; the perfect host's Co -1.17 e and 13.5 Å³; the perfect host's Si +0.58 e and 12.0 Å³", "elastic_dipole_eV": {"PBEsol": [3.9, 3.9, 3.9, 0.0, 0.0, 0.0], "r²SCAN": [3.9, 3.9, 3.9, 0.0, 0.0, 0.0], "RPBE": [3.9, 3.9, 3.9, 0.0, 0.0, 0.0]}, "relaxation_volume_Å3": {"PBEsol": 3.2, "r²SCAN": 3.2, "RPBE": 3.7}, "slopes_of_the_formation_energy": {"meV_per_%_of_biaxial_strain": {"(0 0 1)": {"PBEsol": -31, "r²SCAN": -31, "RPBE": -29}}, "meV_per_%_of_strain_under_uniaxial_stress": {"[1 0 0]": {"PBEsol": -10, "r²SCAN": -10, "RPBE": -9}}}, "agreement_of_the_methods": "Each of the defect's volumes and slopes has 3 methods. Of the 3 that aren't close to zero, they agree on every sign, and their range is a median 7% of the largest size.", "series_in_PBEsol": {"hydrostatic_pressure": {"volume_change_%": [-1.5, 0.0, 1.5], "pressure_GPa": [3.02, 0.0, -2.81], "defect": {"change_in_formation_energy_meV": [59, 0, -59], "mean_distance_from_Cu_to_its_8_nearest_Si_Å": [2.358, 2.371, 2.384]}}, "biaxial_strain_on_(0 0 1)": {"strain_%": [-2.0, -1.0, 0.0, 1.0, 2.0], "stress_GPa": [-4.57, -2.27, 0.0, 2.28, 4.63], "volume_change_per_unit_strain": 0.78, "defect": {"change_in_formation_energy_meV": [73, 34, 0, -29, -60], "mean_distance_from_Cu_to_its_8_nearest_Si_Å": [2.358, 2.364, 2.371, 2.379, 2.388]}}, "uniaxial_stress_along_[1 0 0]": {"strain_%": [-1.0, 0.0, 1.0], "stress_GPa": [-1.47, 0.0, 1.36], "volume_change_per_unit_strain": 0.24, "defect": {"change_in_formation_energy_meV": [10, 0, -8], "mean_distance_from_Cu_to_its_8_nearest_Si_Å": [2.369, 2.371, 2.374]}}}, "run_times": ["PBEsol relaxation, in the DFT code (96 atoms): 34 s on 16 vCPUs (AMD EPYC).", "PBEsol relaxation and search for lower states of the perfect supercell, in the DFT code (96 atoms): 55 s on 16 vCPUs (AMD EPYC).", "PBEsol relaxation and search for lower states, in the DFT code (96 atoms): 146 s on 16 vCPUs (AMD EPYC).", "PBEsol relaxations and searches for lower states under strain of the perfect supercell, in the DFT code, 3 runs (96 atoms): 101 to 382 s each on 16 vCPUs (AMD EPYC).", "PBEsol relaxations and searches for lower states under strain, in the DFT code, 3 runs (96 atoms): 279 to 649 s each on 16 vCPUs (AMD EPYC).", "r²SCAN relaxation and search for lower states of the perfect supercell, in the DFT code (96 atoms): 144 s on 16 vCPUs (AMD EPYC).", "r²SCAN relaxation and search for lower states, in the DFT code (96 atoms): 371 s on 16 vCPUs (AMD EPYC).", "RPBE relaxation and search for lower states of the perfect supercell, in the DFT code (96 atoms): 84 s on 16 vCPUs (AMD EPYC).", "RPBE relaxation and search for lower states, in the DFT code (96 atoms): 148 s on 16 vCPUs (AMD EPYC)."]}